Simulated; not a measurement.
{"formula": "SrCaAu2", "space_group": "Amm2", "property": "Mössbauer parameters", "of": {"nucleus": "197Au"}, "method": {"name": "r²SCAN", "program": "dft", "known_error": "Those of linear gold(I) were 11 to 38% too small, and those of square-planar gold(III) up to 1.9 mm/s off, most of all where the measured one is near zero."}, "notes": ["Spin–orbit coupling is left out, which can move the gradients at and beside Au. In our tests it moved some heavy elements' by next to nothing, and Bi's in Bi₂Se₃ by over half.", "The line was fitted to shifts from −1.47 to +2.45 mm/s, so one outside that range may be further off."], "values": {"sites": {"Au1": {"isomer_shift_mm_per_s": null, "quadrupole_splitting_mm_per_s": -1.57, "Vzz_1e21_V_per_m2": -14.7, "asymmetry": 0.18, "Vzz_axis": "along a"}, "Au2": {"isomer_shift_mm_per_s": null, "quadrupole_splitting_mm_per_s": 1.97, "Vzz_1e21_V_per_m2": 18.4, "asymmetry": 0.25, "Vzz_axis": "along b"}}}, "structure": {"cell": {"a": 4.658, "b": 4.155, "c": 11.317}, "sites": [["Sr", "2a", 0, 0, 0], ["Ca", "2b", 0.5, 0, 0.2782], ["Au", "2a", 0, 0, 0.721], ["Au", "2b", 0.5, 0, 0.5652]], "relaxed_in": "r²SCAN", "starting_structure": "a calculated one from the Alexandria database"}, "ground_state": {"method": "r²SCAN", "program": "dft", "energy_above_hull_meV_per_atom": 18, "magnetic_order": "none"}, "notes_on_the_results": {"notes": ["The parameters are for atoms at rest. Velocities are for the γ ray of 77.3 keV. The splitting has the sign of eQVzz, for the ground level's tabulated quadrupole moment Q of +547 mb (Stone, IAEA, INDC(NDS)-0833, 2021). A site's number counts its element's sites in the structure's order.", "At Au1 the isomer shift comes out as +6.43 mm/s.", "At Au2 the isomer shift comes out as +6.60 mm/s.", "By Löwdin's projections in the DFT code, Au1's d orbitals hold 9.72 electrons, and dxy + dx²−y² − (dxz + dyz)/2 − dz² is 0.00, with z along the axis of Vzz; Au2's d orbitals hold 9.71 electrons, and dxy + dx²−y² − (dxz + dyz)/2 − dz² is −0.01, with z along the axis of Vzz. These counts move charge from anions to cations, so they compare only between sites with like neighbours, and to about 0.03 electron. A positive imbalance makes Vzz more positive, but uneven p orbitals, which aren't counted, often outweigh it.", "The isomer shift is against a source in Pt, from the density at the nucleus by a straight line that is fitted to the measured shifts of 12 sites. It misses those by nearly a fifth of their range, so the shift isn't given as a value."]}, "run_times": {"this_property": ["r²SCAN single point with electric field gradients (4 atoms, 9,438 k-points): 3.6 min on 4 vCPUs (Intel Xeon).", "r²SCAN single point with electric field gradients on a coarser k-mesh as a check (4 atoms, 3,520 k-points): 2.6 min on 4 vCPUs (Intel Xeon).", "r²SCAN single point (4 atoms, 1,944 k-points): 64 s on 4 vCPUs (AMD EPYC).", "Together these used 29 vCPU-minutes."]}}